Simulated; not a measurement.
{"formula": "Ag2InAlO4", "space_group": "P-3m1", "property": "point defect", "of": {"defect": "Al on In's site"}, "method": {"name": "DD-RSH-CAM supercell at one k-point, with the atoms held where r²SCAN left them after a search in PBEsol, and corrected for its size", "program": "VASP 6.6.1, with our DFT code for the band gap and the permittivities, and pydefect 0.10.1 for the correction"}, "notes": ["Charges from +2 to −2 were calculated, in a supercell of 96 atoms whose images lie 10.6 Å apart. There, at one mean-value k-point, away from Γ, VASP relaxed 15 defect structures with PBEsol, and then, with r²SCAN, the best at each charge that the defect held. A relaxation stops, often at its first step in the second functional, once it is predicted to gain under 4 meV more in the first or 8 meV in the second, and that gain is counted. One that runs out of steps may have up to 50 meV left. The size correction (after Kumagai and Oba) uses a static permittivity of 7.8 to 10.8 by axis.", "An electron that might trap itself beside it wasn't sought. Only the nearest neighbours are listed, so longer bonds may be left out.", "In our tests on nine oxides of Zn, Cd or main-group metals, DD-RSH-CAM's gap was always wider than the measured one, by 0.7 eV on average. So this gap may be too wide, and levels may lie nearer one edge or both than is given.", "The remaining notes are on the crystal's structure and ground state.", "r²SCAN puts Cu's and Ag's filled d levels too high, so such a compound's gap is typically 0.8 to 1.5 eV too narrow, and can close."], "values": {"host_band_gap_eV": 2.76, "stable_charges": [0], "transition_levels": []}, "structure": {"cell": {"a": 3.071, "c": 12.557}, "sites": [["Ag", "2d", "1/3", "2/3", 0.2604], ["In", "1a", 0, 0, 0], ["Al", "1b", 0, 0, 0.5], ["O", "2d", "1/3", "2/3", 0.094], ["O", "2d", "1/3", "2/3", 0.4279]], "relaxed_in": "r²SCAN", "starting_structure": "a calculated one from the Open Quantum Materials Database"}, "ground_state": {"method": "r²SCAN", "program": "our DFT code", "energy_above_hull_meV_per_atom": 96, "magnetic_order": "none"}, "notes_on_the_results": {"notes": ["VASP then ran DD-RSH-CAM on one of the defect's structures and on the perfect cell, with the atoms held. Those are the states that were stable in r²SCAN or might become so, and the hybrid hasn't tested any other charge. The valence-band top is the perfect cell's highest level, moved by r²SCAN's step from its k-point to the true top, and the gap of 2.8 eV is DD-RSH-CAM's by our DFT code. DD-RSH-CAM's share of exact exchange falls from 100% at short range to 19% at long range, which is the inverse of the crystal's electronic permittivity, and is half way between at 0.3 Å.", "The defect is neutral at every Fermi level, with no level found in the gap. No positive state was found to be stable in the gap. No negative state was found to be stable in the gap.", "Counting from the valence-band top, the study from r²SCAN's energies, in HSE06's gap of 2.0 eV, has no level in the gap.", "At a charge of 0, it has 6 O at 1.92 Å, where In had 6 O at 2.13 Å."], "on_the_method": {"known_error": "This sort of defect wasn't checked systematically, but donors' levels deeper than 0.1 eV were 0.4 eV from measured ones on average, and anion vacancies' 0.2 eV."}}, "run_times": {"this_property": ["Our DFT code, r²SCAN DFPT permittivity and Born charges with their ground state (8 atoms, 225 k-points, further k-points of its own for the field's response): 30 s on 4 vCPUs (Intel Xeon 6975P-C).", "Our DFT code, RPA@r²SCAN dielectric matrix at one q-point with its ground state (8 atoms, 9 k-points, 921 empty bands, 150 eV screening cutoff): 8 s on 16 vCPUs (AMD EPYC).", "Our DFT code, DD-RSH-CAM single point (8 atoms, 225 k-points): 45 s on 16 vCPUs (AMD EPYC).", "Our DFT code, DD-RSH-CAM's screened stand-in single point with band energies (8 atoms, 225 k-points, bands at 2 k-points): 53 s on 16 vCPUs (Intel Xeon).", "Our DFT code, r²SCAN single point (8 atoms, 144 k-points): 8 s on 4 vCPUs (Intel Xeon).", "Our DFT code, HSE06 single point with band energies (8 atoms, 225 k-points, bands at 2 k-points): 27 s on 16 vCPUs (AMD EPYC).", "Our DFT code, r²SCAN single point with band energies (8 atoms, 225 k-points, bands at 4 k-points): 9 s on 4 vCPUs (Intel Xeon).", "Our DFT code, r²SCAN DFPT Γ-point phonons, permittivity and Born charges with their ground state (8 atoms, 225 k-points, further k-points of its own for the field's response): 31 s on 16 vCPUs (AMD EPYC).", "pydefect, finite-size charge corrections, 12 runs: 2 to 3 s each on 4 vCPUs (AMD EPYC), summing to 34 s.", "Its runs, timed or not, include those on the perfect crystal, and the semilocal search for the defect's structures."]}}